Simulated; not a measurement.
{"formula": "CsPb3Cu4Cl12", "space_group": "R32", "property": "relaxed structure and formation energy", "method": {"name": "r²SCAN+U+rVV10 (U = 3 eV on Cu)", "program": "dft", "known_error": "On oxides, oxysalts and halides of mono- and divalent Cu in our tests, each left out of the fit of its elements' energies, it missed measured formation enthalpies by 0.02 eV per atom on average. Its competing phases and elements may have used any of our builds. Put on one zero, their energies agreed within 0.13 meV per atom in nine of ten, but about one magnetic run in fifty ended in another state."}, "notes": ["A learned potential took the relaxation's first steps, and DFT finished it. No distortion of lower symmetry was looked for, except any that an order of spins or orbitals brings, so the crystal may be unstable against one.", "The values with spin–orbit coupling rest on a further run, with no atom moved and the spins started along c. All the others leave it out. In our tests on four compounds of Pb, formation energies lay 0.12 eV per atom below measured enthalpies on average without the coupling, and 0.03 below with it.", "The hull is built from a list of measured and predicted phases of these elements, in the same method. Most of those were relaxed by a learned potential and then loosely by DFT, which in a few left the potential's cell as it was.", "The energies of the metals with a U, and of O₂, F₂ and Cl₂, each have a shift that is fitted to measured formation enthalpies.", "The states at the Fermi level are averaged over about 0.1 eV.", "A label such as Cu1 counts that element's sites, in the structure's order.", "The formation energy is relative to bcc Cs, fcc Pb, Cu's fitted energy and Cl₂'s fitted energy.", "Our list of phases has no other structure of this formula, so none was compared.", "r²SCAN+U+rVV10 can choose the wrong magnetic order, or give one to a crystal that really has none."], "caution": "Some of these results are doubtful; see the notes after them.", "values": {"formation_energy_eV_per_atom": -1.077, "energy_above_hull_meV_per_atom": 120, "band_gap_eV": 0.0, "states_at_fermi_level_per_eV_per_atom": 0.33, "unenhanced_sommerfeld_coefficient_mJ_per_K2_per_mol_of_atoms": 0.78, "density_g_per_cm3": 3.87, "volume_Å3_per_atom": 30.76, "magnetic_order": "ferromagnetic", "kind_of_order_is_decided_in_this_method": false, "net_moment_μB_per_formula_unit": 1.0, "formation_energy_with_spin_orbit_eV_per_atom": -1.031, "band_gap_with_spin_orbit_eV": 0.0, "states_at_fermi_level_with_spin_orbit_per_eV_per_atom": 0.32, "dimensions_of_bonding": 3, "is_polar": false, "nearest_neighbours_Å": {"Cu–Cl": 2.19, "Pb–Cl": 2.79, "Cs–Cl": 3.42}, "neighbours": {"Cs": "6 Cl at 3.42 Å", "Pb": "6 Cl (2 at 2.79, 2 at 2.86 and 2 at 2.95 Å) [PbCl₆ octahedron, angles 83 to 102°]", "Cu1 and Cu2": "3 Cl at 2.19 to 2.26 Å [CuCl₃ trigonal plane]", "Cl1 and Cl2": "1 Cu at 2.21 to 2.26 Å and 2 Pb at 2.86 to 2.95 Å", "Cl3": "1 Cu at 2.19 Å, 1 Pb at 2.79 Å (Cu–Cl–Pb 128°) and 1 Cs at 3.42 Å"}, "lowest_mixture_of_other_formulas": [{"formula": "PbCl2", "space_group": "Pnma", "share_of_atoms": 0.45, "formation_energy_eV_per_atom": -1.389, "structure_is_from": "the Materials Project"}, {"formula": "CuCl", "space_group": "F-43m", "share_of_atoms": 0.3, "formation_energy_eV_per_atom": -0.718, "structure_is_from": "the Materials Project"}, {"formula": "CsCuCl3", "space_group": "P6_122", "share_of_atoms": 0.25, "formation_energy_eV_per_atom": -1.427, "structure_is_from": "the Materials Project"}], "energy_above_that_mixture_meV_per_atom": 120}, "structure": {"cell": {"a": 14.661, "c": 9.914}, "sites": [["Cs", "3a", 0, 0, 0], ["Pb", "9d", 0.5568, 0, 0], ["Cu", "3b", 0, 0, 0.5], ["Cu", "9e", 0.4303, 0, 0.5], ["Cl", "9e", 0.5844, 0, 0.5], ["Cl", "9e", 0.8492, 0, 0.5], ["Cl", "18f", 0.039, 0.2134, 0.1856]], "relaxed_in": "r²SCAN+U+rVV10 (U = 3 eV on Cu)", "before_relaxation": {"source": "a calculated one from the Alexandria database", "space_group": "R32", "cell": {"a": 14.457, "c": 11.178}, "sites": [["Cs", "3a", 0, 0, 0], ["Pb", "9d", 0.5568, 0, 0], ["Cu", "3b", 0, 0, 0.5], ["Cu", "9e", 0.4327, 0, 0.5], ["Cl", "9e", 0.5911, 0, 0.5], ["Cl", "9e", 0.8462, 0, 0.5], ["Cl", "18f", 0.0335, 0.2047, 0.1981]]}}, "notes_on_the_results": {"notes": ["Through its 6 Cl, Pb shares edges with 2 Pb, and corners with 6 Cu. Through its 3 Cl, Cu1 shares corners with 6 Pb. Through its 3 Cl, Cu2 shares corners with 4 Pb. That count leaves out Cs.", "The magnetic order is undecided, since the lowest states are too close to rank with confidence.", "Occupations of the d shells' natural orbitals, out of 1 for each spin, with U = 3 eV on Cu: Cu1, majority 1.00 × 2, 0.99 × 2, 0.98 and minority 1.00 × 2, 0.98, 0.97 × 2; Cu2, majority 1.00 × 2, 0.99 × 2, 0.98 and minority 1.00 × 2, 0.99 × 2, 0.82.", "Its Fermi level lies about 0.2 eV below a gap of about 2.9 eV, with 1 hole between them for every 20 atoms. A functional without exact exchange, or a high symmetry, can spread out a carrier that the real crystal traps.", "The crystal comes out as a metal with its U, which suits insulators: a U favours moments, and an order of charges or orbitals that would open a gap can be missed."]}, "run_times": {"relaxation_and_ground_state": ["The learned potential PET-MAD, first guess at the structure, which DFT may not use (20 atoms): 17 s on 4 vCPUs (AMD EPYC).", "r²SCAN+U+rVV10 single point, 17 runs (spin-polarised): from 15 s (20 atoms, 54 k-points, light settings) to 5.5 min (40 atoms, 108 k-points) on 16 vCPUs, summing to 16 min.", "r²SCAN+U+rVV10 single point (20 atoms, 54 k-points, light settings): 25 s on 4 vCPUs (Intel Xeon).", "r²SCAN+U+rVV10 relaxation, 2 runs (20 atoms, 4×4×4 k-mesh, spin-polarised): 24 s (2 steps) and 1.7 min (8 steps) on 16 vCPUs (Intel Xeon).", "r²SCAN+U+rVV10 single point with band energies, 4 runs (20 atoms, 6×6×6 k-mesh, spin-polarised): from 39 s (bands at 12 k-points) to 85 s (bands at 66 k-points) on 16 vCPUs (Intel Xeon), summing to 4.5 min.", "r²SCAN+U+rVV10 single point with density of states (20 atoms, 28 k-points, 224-point k-mesh for the density of states, spin-polarised): 39 s on 16 vCPUs (Intel Xeon).", "r²SCAN+U+rVV10+SOC single point with density of states (20 atoms, 28 k-points, 224-point k-mesh for the density of states): 3.8 min on 16 vCPUs (Intel Xeon).", "Together these used 7.2 vCPU-hours."]}}